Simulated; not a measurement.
{"material": "amorphous SiO₂/largely crystalline HfO₂ with an oxide layer of 75% Al and 25% Lu", "family": "dipole layers between amorphous silica and largely crystalline hafnia", "design": {"dopant": "Al", "codopant": "Lu", "share": 25}, "added_cations_1e14_per_cm2": {"Al": 5.44, "Lu": 1.81}, "method": "Learned potentials made this structure. NEP89 quenched the two films, and PET-MAD relaxed them, and then, with every mass set to 25 u, melted the middle of the stack at 5000 K, held it at 3200 K for 4.5 ps, cooled it to 1400 K in 9 ps and then to 100 K, and relaxed it. r²SCAN at 500 eV (PAW, Γ point, dipole correction) then relaxed it for up to 12 steps, towards 0.12 eV/Å. Atoms tagged 0 stayed where the potentials put them, and those tagged 2 moved as one body. The undoped stacks' and crystalline oxides' values were calculated beforehand in the DFT code, with the same PAW files. A threshold shift is the vacuum step of a blank, which is the same stack with a layer of HfO₂, less this stack's.", "check_against_measurements": "This method missed its check: for six elements, differences between mean shifts were 0.32 V off, where 0.25 was allowed and predicting no change gives 0.44. That supports a large change's direction, and not its size. The other quantities are unchecked. Measured with Al alone, in other stacks: +40 mV for each 10¹⁴/cm² (Suarez-Segovia et al., IEEE Electron Device Letters), and +0.12 V for 0.56 nm of its oxide (Zheng et al., IEEE Transactions on Electron Devices, 2022). No measured shift was compared for Lu.", "limits": "There is no silicon channel, gate metal or fixed charge, and the layer was put at the interface by hand. The potentials have no explicit long-range electrostatics. PET-MAD's energies favour large dipoles more than r²SCAN's do, so it probably exaggerates differences between layers. The slab's free faces can set its gap. The melt's height is fixed by an assumed volume for each oxide, which the added thickness mostly repeats.", "note": "This is one small glass. Its step scatters from glass to glass by 0.6 to 1.2 V, depending on the layer, so only the mean of many is a prediction. A state's shares are as the DFT code divides it among the atoms, and another division would give other shares.", "zero_of_the_shifts": "The blank only adds HfO₂ to HfO₂, which should shift nothing, yet its vacuum step lies 0.26 ± 0.05 V from that of the stack with no layer, for an unknown cause. So the zero of these shifts is unsure by about that much, and those from the blank were mostly more negative than the measured ones. This layer's mean shift is negative from the blank and positive from the stack with no layer, so the calculation doesn't show which way it moves a threshold.", "threshold_shift_of_all_cells_V": {"mean": -0.041, "standard_error": 0.077, "cells": 127, "mean_from_the_stack_with_no_layer": 0.223}, "r2SCAN": {"vacuum_step_hafnia_less_silica_eV": -1.064, "slab_gap_eV": 4.058, "highest_filled_state_shares": {"O": 0.93, "Si": 0.01, "Hf": 0.01, "Lu": 0.05, "Al": 0.0}, "lowest_empty_state_shares": {"O": 0.39, "Si": 0.0, "Hf": 0.6, "Lu": 0.0, "Al": 0.0}, "threshold_shift_V": 0.29, "largest_force_left_eV_per_angstrom": 0.081, "dopants": {"Al": {"effective_coordination_number": 4.24, "oxygen_bond_angstrom": 1.814, "share_of_its_oxygens_on_Si": 0.55, "share_of_its_oxygens_on_Hf": 0.5}, "Lu": {"effective_coordination_number": 4.93, "oxygen_bond_angstrom": 2.235, "share_of_its_oxygens_on_Si": 0.7, "share_of_its_oxygens_on_Hf": 0.6}}, "Si_O_Si_bridges": 38, "oxygens_on_one_Si": 20, "O_O_bonds": 0}, "structure_from_the_learned_potentials": {"cell_angstrom": [10.5, 10.5, 29.0], "elements": "O O O O O O Si O O O O Si O Si O O O O O O Si Si O O O Si O O Si Si O O Si O O O Si Si O O O Si O Si O Si O O O O O Si Si Si O O Si Si O Si O Si O Si O O O Si O O O Si O O O Hf O O O Hf Hf Hf O O O Hf Hf O O O O O O O O O O O Hf O O Hf O Hf O Hf O O Hf Hf O O Hf O O Hf Hf Hf O O O O O Hf Hf Hf O O O O O O Hf O O O Hf Hf O O Hf Hf O O O O Lu O O O Al Al O O O O Al Al Al Al O Lu O O", "tags": "10001101011011010100010001101011110100110100101110011000110110110010001012112222121121221212222111111221211221212112211222212111121221121112221211111111111111111111", "positions_angstrom": [[0.162, 6.674, 13.435], [0.661, 9.747, 8.397], [6.392, 0.08, 6.132], [7.056, 6.276, 8.022], [0.489, 2.14, 11.764], [6.933, 3.963, 9.968], [3.548, 4.322, 8.643], [0.967, 4.285, 13.248], [1.014, 5.761, 5.774], [1.882, 9.088, 10.691], [7.26, 3.971, 19.535], [2.032, 4.522, 6.073], [4.605, 5.42, 16.832], [6.238, 10.085, 10.082], [0.21, 8.219, 6.279], [8.984, 2.175, 9.698], [8.786, 9.761, 7.121], [3.734, 5.286, 9.902], [6.623, 9.384, 8.546], [3.448, 2.837, 9.291], [7.683, 5.137, 8.952], [0.674, 0.218, 18.889], [4.848, 4.446, 7.674], [6.923, 8.059, 6.196], [3.56, 4.6, 5.421], [10.154, 6.48, 9.775], [5.964, 2.909, 12.166], [0.083, 6.417, 8.185], [0.435, 9.374, 9.975], [8.781, 2.547, 8.146], [3.882, 1.291, 16.529], [4.985, 0.491, 13.674], [3.12, 10.15, 10.686], [2.75, 0.736, 11.789], [0.452, 0.403, 6.018], [2.633, 6.194, 12.32], [10.4, 6.648, 6.575], [6.131, 1.59, 6.699], [0.579, 5.714, 10.893], [9.195, 4.737, 14.867], [1.228, 3.154, 5.624], [1.001, 5.686, 12.483], [7.602, 1.926, 7.258], [0.953, 1.858, 6.585], [10.08, 8.038, 10.152], [5.069, 4.354, 6.067], [8.667, 5.888, 9.98], [4.688, 9.715, 10.713], [6.431, 1.249, 10.072], [2.431, 1.623, 7.194], [10.278, 2.245, 7.639], [2.035, 2.074, 12.395], [9.67, 1.551, 11.046], [3.51, 1.493, 8.386], [5.62, 2.829, 5.747], [5.017, 1.381, 7.852], [6.605, 9.493, 15.588], [6.922, 2.575, 10.915], [8.871, 6.285, 6.089], [3.947, 6.737, 13.305], [10.043, 0.02, 10.712], [7.275, 6.494, 6.43], [8.282, 1.942, 11.907], [10.046, 6.14, 14.877], [2.263, 4.556, 7.685], [8.531, 4.134, 8.014], [6.937, 9.594, 11.439], [10.399, 9.663, 6.951], [6.222, 5.468, 5.675], [3.064, 0.186, 9.196], [9.193, 2.229, 15.133], [7.186, 9.444, 7.011], [9.817, 10.156, 18.167], [4.03, 10.251, 23.567], [0.952, 9.318, 19.689], [9.614, 8.304, 19.517], [9.266, 2.605, 21.565], [7.526, 7.811, 23.521], [7.532, 10.254, 23.57], [5.777, 3.852, 23.149], [6.006, 5.438, 18.535], [7.528, 1.194, 22.044], [5.16, 8.826, 15.696], [7.628, 1.409, 19.903], [4.027, 2.558, 23.517], [7.743, 0.23, 17.975], [4.032, 6.439, 22.044], [9.279, 0.075, 21.756], [7.103, 9.529, 14.041], [4.026, 5.002, 23.575], [9.557, 7.077, 17.983], [2.272, 2.598, 21.564], [0.532, 4.998, 23.579], [9.274, 7.852, 21.564], [5.781, 0.076, 21.752], [6.055, 3.241, 17.439], [9.543, 4.251, 17.672], [5.718, 0.381, 18.412], [4.102, 3.518, 16.756], [4.201, 3.793, 19.011], [0.672, 4.023, 19.556], [5.781, 9.104, 23.142], [5.775, 2.602, 21.561], [3.965, 7.415, 16.585], [7.527, 5.003, 23.579], [9.094, 3.088, 19.394], [6.789, 3.359, 14.669], [0.522, 2.556, 23.52], [9.276, 3.853, 23.154], [5.858, 8.424, 19.624], [5.78, 5.323, 21.76], [3.942, 1.489, 19.891], [7.529, 6.442, 22.049], [4.165, 6.69, 19.972], [7.753, 9.209, 19.455], [2.283, 9.1, 23.142], [0.533, 6.436, 22.047], [5.785, 2.33, 19.382], [3.388, 6.786, 14.775], [2.288, 7.848, 21.557], [7.521, 2.56, 23.522], [4.036, 7.809, 23.515], [9.28, 5.326, 21.767], [2.608, 7.915, 19.418], [4.029, 1.19, 22.042], [0.642, 5.517, 18.062], [0.614, 6.768, 19.89], [6.956, 0.554, 16.029], [0.294, 1.484, 19.858], [0.537, 7.807, 23.514], [7.35, 5.63, 16.992], [2.28, 5.32, 21.757], [9.28, 9.105, 23.147], [2.351, 6.633, 17.858], [7.131, 6.643, 19.851], [0.53, 10.247, 23.573], [8.031, 3.657, 16.297], [2.312, 2.804, 19.33], [4.05, 9.366, 19.683], [2.277, 0.072, 21.753], [0.528, 1.188, 22.047], [2.278, 3.852, 23.15], [9.104, 7.321, 15.334], [5.782, 7.851, 21.557], [2.044, 0.86, 18.303], [8.505, 2.083, 17.712], [7.535, 1.415, 14.058], [2.108, 3.591, 17.352], [4.736, 8.015, 12.82], [0.715, 5.598, 15.924], [5.736, 9.491, 12.828], [5.45, 3.761, 13.616], [3.086, 9.01, 17.521], [2.983, 3.286, 11.949], [2.084, 1.783, 14.027], [7.556, 8.83, 16.784], [8.232, 7.17, 16.794], [3.817, 0.094, 18.103], [3.816, 1.353, 14.707], [3.599, 4.807, 11.534], [4.793, 5.301, 12.878], [0.523, 3.391, 15.083], [5.551, 7.435, 17.944], [4.199, 3.161, 14.72]]}, "structure_after_r2SCAN": {"cell_angstrom": [10.5, 10.5, 29.0], "elements": "O O O O O O Si O O O O Si O Si O O O O O O Si Si O O O Si O O Si Si O O Si O O O Si Si O O O Si O Si O Si O O O O O Si Si Si O O Si Si O Si O Si O Si O O O Si O O O Si O O O Hf O O O Hf Hf Hf O O O Hf Hf O O O O O O O O O O O Hf O O Hf O Hf O Hf O O Hf Hf O O Hf O O Hf Hf Hf O O O O O Hf Hf Hf O O O O O O Hf O O O Hf Hf O O Hf Hf O O O O Lu O O O Al Al O O O O Al Al Al Al O Lu O O", "tags": "10001101011011010100010001101011110100110100101110011000110110110010001012112222121121221212222111111221211221212112211222212111121221121112221211111111111111111111", "positions_angstrom": [[0.14, 6.775, 13.252], [0.661, 9.747, 8.397], [6.392, 0.08, 6.132], [7.056, 6.276, 8.022], [0.471, 2.222, 11.74], [6.93, 3.972, 9.939], [3.548, 4.322, 8.643], [1.041, 4.385, 13.211], [1.014, 5.761, 5.774], [1.909, 9.068, 10.678], [7.249, 4.169, 19.323], [2.032, 4.522, 6.073], [4.606, 5.585, 16.665], [6.253, 10.102, 10.048], [0.21, 8.219, 6.279], [8.989, 2.177, 9.686], [8.786, 9.761, 7.121], [3.74, 5.321, 9.862], [6.623, 9.384, 8.546], [3.448, 2.837, 9.291], [7.683, 5.137, 8.952], [0.644, 0.387, 18.654], [4.848, 4.446, 7.674], [6.923, 8.059, 6.196], [3.56, 4.6, 5.421], [10.149, 6.49, 9.761], [5.957, 2.896, 12.079], [0.083, 6.417, 8.185], [0.456, 9.368, 9.977], [8.781, 2.547, 8.146], [3.917, 1.432, 16.427], [4.914, 0.529, 13.569], [3.111, 10.172, 10.692], [2.662, 0.76, 11.757], [0.452, 0.403, 6.018], [2.646, 6.267, 12.207], [10.4, 6.648, 6.575], [6.131, 1.59, 6.699], [0.613, 5.696, 10.809], [9.185, 4.85, 14.698], [1.228, 3.154, 5.624], [1.028, 5.751, 12.395], [7.602, 1.926, 7.258], [0.953, 1.858, 6.585], [10.08, 8.046, 10.15], [5.069, 4.354, 6.067], [8.668, 5.891, 9.976], [4.703, 9.814, 10.748], [6.462, 1.254, 10.002], [2.431, 1.623, 7.194], [10.278, 2.245, 7.639], [2.018, 2.131, 12.361], [9.691, 1.565, 11.024], [3.51, 1.493, 8.386], [5.62, 2.829, 5.747], [5.017, 1.381, 7.852], [6.594, 9.636, 15.428], [6.934, 2.572, 10.852], [8.871, 6.285, 6.089], [3.966, 6.802, 13.176], [10.101, 0.044, 10.712], [7.275, 6.494, 6.43], [8.286, 1.948, 11.854], [9.986, 6.277, 14.683], [2.263, 4.556, 7.685], [8.531, 4.134, 8.014], [6.974, 9.584, 11.364], [10.399, 9.663, 6.951], [6.222, 5.468, 5.675], [3.064, 0.186, 9.196], [9.228, 2.349, 15.025], [7.186, 9.444, 7.011], [9.814, 10.322, 17.9], [4.016, 10.445, 23.32], [0.922, 9.499, 19.472], [9.588, 8.48, 19.279], [9.253, 2.799, 21.319], [7.513, 8.005, 23.275], [7.518, 10.448, 23.323], [5.764, 4.046, 22.903], [5.96, 5.652, 18.404], [7.515, 1.388, 21.798], [5.173, 8.922, 15.48], [7.614, 1.603, 19.68], [4.014, 2.752, 23.27], [7.76, 0.402, 17.779], [4.019, 6.633, 21.797], [9.266, 0.269, 21.509], [7.128, 9.694, 13.902], [4.013, 5.196, 23.328], [9.532, 7.253, 17.742], [2.259, 2.792, 21.318], [0.519, 5.192, 23.333], [9.261, 8.046, 21.317], [5.768, 0.27, 21.506], [6.027, 3.374, 17.251], [9.564, 4.41, 17.453], [5.736, 0.43, 18.285], [4.1, 3.687, 16.561], [4.153, 3.949, 18.801], [0.68, 4.216, 19.34], [5.768, 9.298, 22.895], [5.762, 2.796, 21.315], [3.962, 7.57, 16.403], [7.514, 5.197, 23.332], [9.086, 3.284, 19.188], [6.817, 3.48, 14.517], [0.509, 2.75, 23.273], [9.263, 4.047, 22.907], [5.85, 8.692, 19.387], [5.767, 5.517, 21.513], [3.928, 1.633, 19.612], [7.516, 6.636, 21.803], [4.165, 6.842, 19.718], [7.778, 9.415, 19.272], [2.269, 9.295, 22.896], [0.52, 6.63, 21.8], [5.775, 2.49, 19.146], [3.362, 6.878, 14.624], [2.275, 8.042, 21.311], [7.508, 2.754, 23.276], [4.023, 8.003, 23.268], [9.267, 5.52, 21.52], [2.593, 8.094, 19.197], [4.015, 1.384, 21.795], [0.605, 5.742, 17.855], [0.587, 6.959, 19.659], [6.898, 0.699, 15.892], [0.246, 1.657, 19.612], [0.524, 8.001, 23.267], [7.316, 5.784, 16.831], [2.267, 5.514, 21.51], [9.266, 9.299, 22.9], [2.34, 6.794, 17.651], [7.14, 6.87, 19.628], [0.517, 10.442, 23.326], [8.007, 3.843, 16.144], [2.276, 2.981, 19.076], [4.003, 9.538, 19.536], [2.264, 0.266, 21.507], [0.515, 1.382, 21.8], [2.265, 4.046, 22.903], [8.98, 7.428, 15.08], [5.768, 8.045, 21.311], [2.009, 1.023, 18.08], [8.474, 2.272, 17.524], [7.607, 1.527, 13.974], [2.076, 3.711, 17.078], [4.787, 8.053, 12.697], [0.658, 5.829, 15.755], [5.721, 9.58, 12.721], [5.471, 3.816, 13.476], [3.1, 9.176, 17.346], [2.985, 3.31, 11.88], [2.076, 1.863, 13.99], [7.558, 8.987, 16.612], [8.183, 7.314, 16.586], [3.804, 0.271, 17.97], [3.817, 1.432, 14.616], [3.581, 4.838, 11.484], [4.799, 5.351, 12.773], [0.542, 3.53, 15.066], [5.555, 7.639, 17.747], [4.22, 3.238, 14.569]]}, "run_times": ["melt and quench of 2 cells with the learned potential PET-MAD, 64 runs (164 atoms): 2,126 to 6,002 s each on 4 vCPUs (AMD EPYC, Intel Xeon).", "r²SCAN relaxation, 128 runs (164 atoms): 113 to 1,000 s each on 16 vCPUs (AMD EPYC, Intel Xeon).", "HSE06 single point, 4 runs (164 atoms): 379 to 558 s each on 16 vCPUs (AMD EPYC)."]}